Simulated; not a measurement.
{"film": "Mo", "face": "Mo(110)", "precursor": "MoF5", "co_reactants": ["H2O"], "about": "A calculated cycle of thermal atomic layer deposition (ALD), in growth on one face of the film itself, so it says nothing of nucleation on another material. Its values are calculated, and use a measurement only where they say so. The precursor and the process may never have been tried, and volatility wasn't calculated. * marks an adsorbed species, (g) a gas and (s) a solid. Formulas show which atoms are joined, and no multiple bonds.", "caveat": "In rev-vdW-DF2's tests of this slab with Cl, CO and an adatom, a finer k-mesh than the energies' moved an energy of adsorption by up to 0.03 eV (1.5%), a wider cell (where the site was the same) by 0.02 eV (0.8%), and more held layers by 0.02 eV (0.9%), where the percentages are of those energies' mean size.", "series": ["Thermal ALD on Mo(110) with H2O, in which the metal's precursor changes", "Thermal ALD on Mo(110) from MoF5, in which the co-reactant changes", "Thermal ALD from MoF5 and H2O, in which the film or its face changes"], "conditions": "MoF5 at 10 Pa for 2 s, then H2O at 100 Pa for 10 s, each followed by 5 s in vacuum. Single MoF5 units are in equilibrium with larger molecules, which are taken to land as such units with no barrier.", "method": {"slab": "The slab was cut from the crystal at rev-vdW-DF2's lattice (a = 3.149 Å), and is 6.7 Å thick, with its lowest 50% of atoms held.", "dft": "Plane-wave PAW DFT in our DFT code. Each adsorbed fragment and each step was calculated alone on a slab about 11 to 14 Å wide. Learned potentials proposed poses and paths, and rev-vdW-DF2 gave the structures and the adsorbates' harmonic vibrations. r²SCAN+rVV10, optB88-vdW and RPBE are single points on those. optB88-vdW is close kin to rev-vdW-DF2, so their agreement shows little. RPBE has no dispersion, and can leave a molecule unbound on those structures, which acts as a false barrier to its landing, so its kinetics means little for bulky precursors.", "network": "The steps were listed by rule: the loss of each ligand, the scissions of small fragments, chosen transfers of H and of ligands, and the ways to volatile products. A step outside that list may be faster. A metal complex or silane that any of our cycles doses is taken only in the pose in which it lands, even where a step makes it on the face. Some have a form that is lower by 0.2 to about 2 eV, so such a step can be far too slow.", "rates": "Harmonic transition-state theory, on the adsorbates' own modes less a saddle's lowest, with those under 50 cm⁻¹ raised to that, and ideal gases with their full entropy. There's no tunnelling, and equivalent paths count once. Diffusion and a molecule's landing in its adsorbed state are assumed to have no barrier. An atom joins or leaves a solid, with no barrier, as a bare adatom. On a flat face a lone one usually lies well above the solid, so the last ligand may leave more easily at a real step or island. A metal atom can also do so with one of the face's O, as at a kink, and in a further run with one halogen. Either can give etching, which may or may not be real. Where DFT's layers of a compound film's own elements, or of Al or Zn, gather into islands, atoms also pass straight between those and the solids, which can speed etching as well as growth, though a step's values are a lone adatom's. Other atoms first have to leave theirs.", "simulation": "Our own mean-field rate equations, with 15 sites a nm² and nothing fitted to measurements, ran from the clean face for up to 100 cycles. Residues can go on building up for thousands, so even a growth that isn't marked as still changing may later fall, or stop. By-products never return, one with a metal, Si or B but no C or H leaves no faster than its vapour pressure in that functional allows (where it isn't also a reactant, and the calculated solids and 100 Pa of O2 can make it up; RPBE's is often many powers of ten above the others', and can give false etching), and the face keeps its structure. In a cycle, residues stay on top and block the face, and a solid that their chemical potentials favour is only noted. The precursor was also run by itself, on the steps that all its cycles on this face share, and once more with its metal's carbides, nitrides, oxides and phosphides free to grow and one atomic layer of the film within reach. Any carbon of its own can also become graphite, with no barrier, in a third such run, and in no other. In those three its own O, and its N except on a nitride, are crowded as its other fragments are. No other solid has a surface of its own, so the model can miss the growth of an oxide that ends a real window. The cycles ended sooner only where they repeated exactly, or were very slow to integrate. Any others are marked as still changing if their deposit varied by over 5% plus 0.005 atoms a nm² in the last 30, unless they swing. A swing's mean can depend on the time steps. Bare foreign adatoms that are under 1e-20 a site name no solid, unless the face also holds islands of them, or bare carbon chains.", "crowding": "A fragment's binding weakens as in DFT's layers of it, or of one with the same two or more atoms other than H, and steeply beyond the densest, which a small cell can make too sharp for a large ligand. Any other, and NH3, is raised by the layer's spreading pressure times its van der Waals footprint, and if it's volatile by at most its binding. Any attraction in DFT's layers is left out, unless single atoms gather into islands. A gas with a calculated vapour pressure counts as volatile above 1e-4 Pa, a sharp switch that can itself start or stop the growth. Only this cycle's own layers lend their curves, so another cycle on this face may crowd the same fragment differently. A molecule that may lie on top of the layer takes almost no room, so one that evaporates slowly can pile up past a layer. A metal complex's saddle is raised as its reactants are, and any other by the mean of its two sides. There are no hydrogen bonds between unlike species, so NH3 and H2O are hindered too much. In 5678 of our rev-vdW-DF2 calculations of a fragment or a saddle in a layer of another, made after this rule was chosen, the mean rise was 0.52 eV, and 0.80 eV by this rule, whose mean error was 0.50 eV (77% of the rises' mean size). 40% of those layers were of O, CO, Cl or F, and 75% on pure metals. A full layer can jam, since a step's products need their whole size in it, which can give a false lack of growth. Growth can be very sensitive to those sizes: making one residue 7% smaller cut one cycle's a hundredfold, and giving fragments that differ only in H their own sizes, in place of one, moved some onsets by over 200 K, in several functionals alike. The model also assumes that H crowds only H, that bare metal atoms crowd only each other, that a co-reactant's own O, N, halogen, Si, B, Al or Zn species crowd only each other (but for O beside a halide or oxide precursor), and that all the rest crowd each other. In DFT's layers those groups do crowd each other. The assumption stands in for a real layer's defects and for reactions on top of it, so the groups' amounts can add up to more than a real face holds. One further run has a single group."}, "checks_against_measurements": ["This model missed our pass mark against published processes (70% of each outcome right, and temperatures within 50 K, better than guessing their median and 75% in order). So did an earlier version, whose cases guided its changes. It ran at its own doses, on flat faces, and is fitted to no case, but wasn't built blind to any. Growth counted, self-limited or not, at any temperature that the paper tried, unless one foreign solid stayed favoured. The figures are rev-vdW-DF2's. Its new cases are too few for a pass. Of 6 processes that grew the metal, it grew it in 3, but all of those are just old cases with one more dose. In 6 that grew an oxide or a nitride, it grew no metal, but nothing else either. For 7 precursors, its temperatures of decomposition were a mean 219 K from the published ones (42% of the absolute temperature; +162 K with its sign), or 120 K (23%; +40 K) if their carbon can become graphite, against 85 K for guessing their median. Many of the published ones are only upper bounds, and one is disputed. On the old cases, which are no test of the changes, it grew the metal in 19 of the 24 that did (RPBE in 4, and rev-vdW-DF2 in 2 if every adsorbate crowds every other), and wrongly in 3 of the 11 that didn't. It was off by 78 K (16%; +58 K) in 18 lowest reported temperatures of growth, against 47 K for guessing, and by 267 K (50%; +255 K) in 8 of decomposition, or 126 K (24%; +37 K) with graphite, against 86 K. Temperatures outside 50 to 650 °C count as those ends, and without graphite 9 of the 15 precursors didn't decompose below 650 °C. Most of the processes that grew the metal burn the ligands of Ru, Rh or Ir, and none confirms the model's growth from a chloride, or of a silicide or an aluminide.", "Against the tabulated enthalpies of 26 whole reactions of 12 precursors (halides, carbonyls and RuO₄), for each molecule of precursor, the mean absolute error was 1.57 eV (47% of the mean size) in rev-vdW-DF2, 1.59 (47%) in r²SCAN+rVV10, 1.94 (57%) in optB88-vdW and 1.76 (52%) in RPBE. Every one was too far uphill in every method, so the methods' spread doesn't show this error. VASP repeated three of them in all but RPBE, and was a further 0.05 to 0.36 eV uphill (2% to 13% of the error). In rev-vdW-DF2, 93 differences between them of over 0.3 eV (5.1 on average) were 15% off, and 95% had the right sign. So rev-vdW-DF2 missed our pass mark (0.5 eV and 15%). For 3 that burn two precursors' ligands, the mean absolute error was 5.53 eV (8.9% of the mean size) in rev-vdW-DF2, 4.46 (7.1%) in r²SCAN+rVV10, 5.67 (9.1%) in optB88-vdW and 4.88 (7.8%) in RPBE. So rev-vdW-DF2 missed our pass mark (the same).", "Against 15 barriers of small molecules on Ru, Rh, Ir and NiAl, derived from measurements (three are those of functionals that match molecular beams, one of them RPBE), the mean absolute error was 0.41 eV (46% of the mean size) in rev-vdW-DF2, 0.50 (55%) in r²SCAN+rVV10, 0.35 (39%) in optB88-vdW and 0.16 (18%) in RPBE. On average rev-vdW-DF2 put the 7 from the gas 0.56 eV (77%) too low, the 5 splittings on the surface 0.29 eV (31%) too low and the 3 recombinations 0.28 eV (22%) too high. In rev-vdW-DF2, 29 differences between them of over 0.2 eV (0.87 on average) were 58% off, and 86% had the right sign. So rev-vdW-DF2 missed our pass mark (0.2 eV and 25%, with differences under 50% off and 85% right in sign). RPBE met it. Trends between faces are barely tested. No measured case had a halogen, a precursor or a large ligand, or was on Mo or a silicide.", "Against 9 binding energies of H, O and small molecules on Ru, Rh and Ir, derived from measurements, the mean absolute error was 0.33 eV (29% of the mean size) in rev-vdW-DF2, 0.49 (43%) in r²SCAN+rVV10, 0.33 (29%) in optB88-vdW and 0.29 (25%) in RPBE. In rev-vdW-DF2, all of them were too strong. RPBE's error is mostly that of NH₃ and two alkanes, which it binds too weakly or not at all. In rev-vdW-DF2, 7 differences between them of over 0.2 eV (0.61 on average) were 25% off, and 100% had the right sign. So rev-vdW-DF2 missed our pass mark (0.2 eV and 25%, with differences under 50% off and 85% right in sign). Trends between faces are barely tested. No measured case had a halogen, a precursor or a large ligand, or was on Mo or a compound."], "this_network": {"fragments": 24, "steps": {"with a saddle": 30, "dropped, since a fragment of theirs falls apart by itself": 2}, "layers": 4}, "how_steps_are_given": "Each functional's list is the reaction energy and the barrier (electronic, in eV), and log10 of the rate constant per second at 200, 300 and 400 °C. All are for the bare face, and count from reactants that lie apart, so crowding changes them. A rate is the constant times each reactant's coverage, and a landing's is for one site at its dose's pressure. The bonds and the prefactor are rev-vdW-DF2's, and the prefactor goes with the electronic barrier at 300 °C. The lists of fastest steps rank only scissions, chosen transfers and desorption, and not additions or most other reverse steps, which may be faster.", "cycle": {"simulation": "rev-vdW-DF2's at 400 °C", "outcome": "no growth of Mo, with solid MoO2 favoured", "route": "A closed route for one unit of film, which doesn't run at any useful rate. It's pieced together from the commonest steps in any of that simulation's cycles, with a preference for taking up a co-reactant and for ordinary by-products.", "net": {"reaction": "MoF5(g) + 5/2 H2O(g) → Mo(s) + 5/4 O2(g) + 5 HF(g)", "electronic energy, and free energy at 200, 300 and 400 °C with each gas at 1 bar, in eV": {"rev-vdW-DF2": [6.68, 4.96, 4.63, 4.3], "r²SCAN+rVV10": [7.06, 5.34, 5.01, 4.68], "optB88-vdW": [6.99, 5.27, 4.94, 4.61], "RPBE": [6.57, 4.85, 4.52, 4.19]}, "agreement": "The functionals agree on the sign at 300 °C, where they differ by up to 0.49 eV, or 10% of its mean size.", "by_other_methods": {"about": "Enthalpy at 298 K, partly from measurement. The gases and the solid's free atoms are in each method, in Gaussians, with rev-vdW-DF2's vibrations. The atoms condense by their elements' measured enthalpies of sublimation (CRC Handbook, 2000), and a compound forms from its elements in rev-vdW-DF2. It has no spin–orbit coupling, whose lowering of a heavy atom would put deposition further downhill. No rate or simulation uses it. Against the tabulated enthalpies of 12 reductions of gaseous halides and oxides by H₂, the mean absolute error was 0.46 eV (20% of the mean size) in ωB97M-V, 0.55 (23%) in ωB97M(2) and 0.35 (15%) in CCSD(T). So ωB97M-V missed our pass mark (0.5 eV and 15%). On the 26 reactions by which the slabs' methods were checked, the mean absolute error was 0.72 eV (21% of the mean size) in ωB97M-V, 0.85 (25%) in ωB97M(2) and 0.32 (9.4%) in CCSD(T). On the 3 that burn ligands, the mean absolute error was 1.68 eV (2.7% of the mean size) in ωB97M-V, 1.68 (2.7%) in ωB97M(2) and 0.32 (2.1%) in CCSD(T) (on the 1 that gave a value). No scored case had Rh or Ir.", "enthalpy_at_25_°C_eV": {"CCSD(T)": 5.19, "ωB97M-V": 5.57, "ωB97M(2)": 5.71}}}, "doses": [{"dose": "MoF5", "sum": "MoF5(g) → Mo(s) + 5 F*", "steps": [{"step": "MoF5(g) → MoF5*", "rev-vdW-DF2": [-4.0, 0.0, 3.8, 3.7, 3.7], "r²SCAN+rVV10": [-4.52, 0.0, 3.6, 3.7, 3.7], "optB88-vdW": [-4.08, 0.0, 3.8, 3.7, 3.7], "RPBE": [-2.62, 0.0, 3.8, 3.7, 3.7]}, {"step": "MoF5* → MoF4* + F*, with no saddle by assumption", "note": "Many starts of MoF5* fell apart as they relaxed on the learned potential PET-MAD, so the simulation lets it split and rejoin with no saddle, beside any path that has one. DFT didn't test that.", "reaction_energy_eV": {"rev-vdW-DF2": -0.63, "r²SCAN+rVV10": -0.6, "optB88-vdW": -0.64, "RPBE": -0.44}}, {"step": "MoF4* → MoF3* + F*", "rev-vdW-DF2": [-0.1, 0.51, 7.5, 8.5, 9.1], "r²SCAN+rVV10": [-0.07, 0.53, 7.3, 8.3, 9.0], "optB88-vdW": [-0.1, 0.49, 7.7, 8.6, 9.3], "RPBE": [-0.23, 0.56, 7.0, 8.0, 8.7], "bonds_at_the_saddle": "Mo–F 2.97 Å", "log10_prefactor": 12.9}, {"step": "MoF3* → MoF2* + F*", "rev-vdW-DF2": [-0.44, 0.35, 9.0, 9.7, 10.1], "r²SCAN+rVV10": [-0.51, 0.34, 9.2, 9.8, 10.2], "optB88-vdW": [-0.47, 0.33, 9.2, 9.8, 10.3], "RPBE": [-0.25, 0.53, 7.1, 8.1, 8.8], "bonds_at_the_saddle": "Mo–F 2.26 Å", "log10_prefactor": 12.8}, {"step": "MoF2* → MoF* + F*", "rev-vdW-DF2": [0.3, 0.93, 4.0, 5.7, 6.9], "r²SCAN+rVV10": [0.25, 0.94, 3.9, 5.6, 6.8], "optB88-vdW": [0.3, 0.93, 4.0, 5.7, 7.0], "RPBE": [0.15, 0.79, 5.5, 6.9, 8.0], "bonds_at_the_saddle": "Mo–F 2.29 Å", "log10_prefactor": 13.9}, {"step": "MoF* → Mo* + F*", "rev-vdW-DF2": [0.16, 0.58, 6.5, 7.6, 8.3], "r²SCAN+rVV10": [0.12, 0.62, 6.1, 7.2, 8.0], "optB88-vdW": [0.13, 0.55, 6.8, 7.8, 8.5], "RPBE": [0.41, 0.72, 5.0, 6.3, 7.3], "bonds_at_the_saddle": "Mo–F 2.80 Å", "log10_prefactor": 12.7}, {"step": "Mo* → Mo(s)", "reaction_energy_eV": {"rev-vdW-DF2": -1.12, "r²SCAN+rVV10": -1.18, "optB88-vdW": -1.03, "RPBE": -0.99}}]}, {"dose": "H2O", "sum": "5/2 H2O(g) + 5 F* → 5/4 O2(g) + 5 HF(g)", "steps": [{"step": "H2O(g) → H2O*", "times": "5/2", "rev-vdW-DF2": [-0.68, 0.0, 5.3, 5.2, 5.2], "r²SCAN+rVV10": [-0.79, 0.0, 5.3, 5.2, 5.2], "optB88-vdW": [-0.69, 0.0, 5.3, 5.2, 5.2], "RPBE": [-0.29, 0.0, 5.3, 5.2, 5.2]}, {"step": "H2O* + F* → HF* + OH*", "times": "5/2", "rev-vdW-DF2": [0.24, 0.48, 8.1, 8.9, 9.5], "r²SCAN+rVV10": [0.3, 0.57, 7.1, 8.1, 8.8], "optB88-vdW": [0.28, 0.51, 7.8, 8.7, 9.3], "RPBE": [0.29, 0.48, 8.1, 8.9, 9.5], "bonds_at_the_saddle": "O–H 3.01 Å, H–F 0.96 Å", "log10_prefactor": 13.1}, {"step": "OH* + F* → HF* + O*", "times": "5/2", "rev-vdW-DF2": [0.56, 0.56, 8.2, 9.0, 9.6], "r²SCAN+rVV10": [0.71, 0.71, 6.9, 7.9, 8.7], "optB88-vdW": [0.62, 0.62, 7.7, 8.6, 9.2], "RPBE": [0.35, 0.44, 9.2, 9.9, 10.3], "bonds_at_the_saddle": "F–H 1.14 Å, H–O 1.24 Å", "log10_prefactor": 13.9}, {"step": "HF* → HF(g)", "times": "5", "rev-vdW-DF2": [0.32, 0.32, 10.9, 11.4, 11.7], "r²SCAN+rVV10": [0.41, 0.41, 9.9, 10.6, 11.0], "optB88-vdW": [0.32, 0.32, 10.8, 11.3, 11.6], "RPBE": [0.05, 0.05, 13.0, 13.1, 13.1], "log10_prefactor": 14.2}, {"step": "2 O* → O2*, with no saddle by assumption", "times": "5/4", "note": "Many starts of O2* fell apart as they relaxed on the learned potential PET-MAD, so the simulation lets it split and rejoin with no saddle, beside any path that has one. DFT didn't test that.", "reaction_energy_eV": {"rev-vdW-DF2": 6.85, "r²SCAN+rVV10": 7.38, "optB88-vdW": 6.89, "RPBE": 6.29}}, {"step": "O2* → O2(g)", "times": "5/4", "rev-vdW-DF2": [1.65, 1.65, -1.2, 1.7, 3.7], "r²SCAN+rVV10": [1.42, 1.42, 1.2, 3.7, 5.4], "optB88-vdW": [1.7, 1.7, -1.8, 1.2, 3.3], "RPBE": [1.24, 1.24, 3.1, 5.3, 6.8], "log10_prefactor": 16.2}]}]}, "competing_reactions": {"fastest_steps_of_each_reactant_and_ligand": {"MoF5*": [{"step": "MoF5* → MoF4* + F*", "rev-vdW-DF2": [-0.63, 0.09, 11.3, 11.4, 11.6], "r²SCAN+rVV10": [-0.6, 0.08, 11.4, 11.6, 11.7], "optB88-vdW": [-0.64, 0.09, 11.3, 11.5, 11.6], "RPBE": [-0.44, 0.13, 10.9, 11.1, 11.3], "bonds_at_the_saddle": "Mo–F 2.15 Å", "log10_prefactor": 12.3}, {"step": "MoF5* → MoF5(g)", "rev-vdW-DF2": [4.0, 4.0, -23.3, -16.0, -11.0], "r²SCAN+rVV10": [4.52, 4.52, -28.8, -20.6, -14.8], "optB88-vdW": [4.08, 4.08, -24.1, -16.7, -11.6], "RPBE": [2.62, 2.62, -8.6, -3.9, -0.6], "log10_prefactor": 19.2}], "H2O*": [{"step": "H2O* + O* → 2 OH*", "rev-vdW-DF2": [-0.32, 0.23, 10.3, 10.5, 10.6], "r²SCAN+rVV10": [-0.41, 0.2, 10.6, 10.8, 10.9], "optB88-vdW": [-0.34, 0.25, 10.1, 10.3, 10.5], "RPBE": [-0.06, 0.45, 7.9, 8.5, 9.0], "bonds_at_the_saddle": "O–H 1.19 Å, H–O 1.23 Å", "log10_prefactor": 12.5}, {"step": "H2O* → OH* + H*", "rev-vdW-DF2": [-1.43, 0.37, 9.9, 10.3, 10.5], "r²SCAN+rVV10": [-1.58, 0.37, 9.9, 10.3, 10.5], "optB88-vdW": [-1.45, 0.4, 9.5, 10.0, 10.3], "RPBE": [-1.17, 0.54, 8.1, 8.8, 9.3], "bonds_at_the_saddle": "O–H 1.19 Å", "log10_prefactor": 13.5}, {"step": "H2O* → H2O(g)", "rev-vdW-DF2": [0.68, 0.68, 8.4, 9.4, 10.2], "r²SCAN+rVV10": [0.79, 0.79, 7.2, 8.5, 9.3], "optB88-vdW": [0.69, 0.69, 8.3, 9.4, 10.1], "RPBE": [0.29, 0.29, 12.5, 12.9, 13.1], "log10_prefactor": 15.4}]}, "the_precursor_alone": {"about": "One dose and purge of the precursor on the clean face at 400 °C, in rev-vdW-DF2's simulation.", "gases_given_off_less_taken_up_per_nm2": {"MoF5(g)": -5.7, "MoF4(g)": 1.6, "MoF6(g)": 1.3}, "left_on_each_nm2": {"F*": 14}, "doubt": "For its gases to leave at 400 °C, the model's crowding has to weaken their binding: MoF4's by at least 1.6 eV. On a real face they may stay, or react in another way.", "one_of_its_routes": "MoF5(g) → 1/2 MoF6(g) + 1/2 MoF4(g)", "steps": [{"step": "MoF5(g) → MoF5*", "values": "as above"}, {"step": "MoF5* → MoF4* + F*, with no saddle by assumption", "times": "1/2", "values": "as above"}, {"step": "MoF5* + F* → MoF6*", "times": "1/2", "rev-vdW-DF2": [1.88, -13.0, -8.2, -4.9], "r²SCAN+rVV10": [1.93, 2.48, -12.4, -7.8, -4.5], "optB88-vdW": [1.82, 2.42, -11.8, -7.3, -4.1], "RPBE": [1.62, 1.92, -6.4, -2.8, -0.3], "bonds_at_the_saddle": "Mo–F 3.35 Å", "log10_prefactor": 14.0}, {"step": "MoF6* → MoF6(g)", "times": "1/2", "rev-vdW-DF2": [2.59, 2.59, -11.7, -7.1, -3.8], "r²SCAN+rVV10": [3.37, 3.37, -20.0, -13.9, -9.7], "optB88-vdW": [2.81, 2.81, -14.0, -8.9, -5.4], "RPBE": [1.46, 1.46, 0.3, 2.9, 4.6], "log10_prefactor": 15.7}, {"step": "MoF4* → MoF4(g)", "times": "1/2", "rev-vdW-DF2": [4.34, 4.34, -26.1, -18.2, -12.7], "r²SCAN+rVV10": [4.5, 4.5, -27.8, -19.6, -13.9], "optB88-vdW": [4.35, 4.35, -26.2, -18.3, -12.8], "RPBE": [2.77, 2.77, -9.4, -4.5, -1.0], "log10_prefactor": 19.9}]}, "by_thermodynamics": {"about": "Each reactant's most favourable overall reaction by itself or with the film, whatever its rate, among the calculated solids and this network's gases, by rev-vdW-DF2's free energy at 300 °C.", "MoF5": {"reaction": "MoF5(g) → 1/6 Mo(s) + 5/6 MoF6(g)", "electronic energy, and free energy at 200, 300 and 400 °C with each gas at 1 bar, in eV": {"rev-vdW-DF2": [-0.58, -0.21, -0.13, -0.06], "r²SCAN+rVV10": [-0.43, -0.06, 0.01, 0.08], "optB88-vdW": [-0.53, -0.16, -0.09, -0.02], "RPBE": [-0.28, 0.09, 0.17, 0.24]}, "agreement": "The functionals disagree on the sign at 300 °C, where they differ by up to 0.30 eV."}, "H2O": {"reaction": "1/2 Mo(s) + H2O(g) → 1/2 MoO2(s) + H2(g)", "electronic energy, and free energy at 200, 300 and 400 °C with each gas at 1 bar, in eV": {"rev-vdW-DF2": [-0.71, -0.67, -0.63, -0.59], "r²SCAN+rVV10": [-0.76, -0.72, -0.67, -0.63], "optB88-vdW": [-0.9, -0.86, -0.81, -0.77], "RPBE": [-0.23, -0.19, -0.15, -0.11]}, "agreement": "The functionals agree on the sign at 300 °C, where they differ by up to 0.66 eV, or 117% of its mean size."}}, "decomposition_in_the_gas": {"method": "Single points in Gaussian bases in our DFT code, on PBE0-D3(BJ) structures, for the single steps that a search with the learned potential OrbMol-v2 found likeliest. Saddles have transition-state theory's rates, and bonds that break without one a ceiling, from rejoining at every collision. The rates are for 10 Pa of the vapour in 100 Pa of N2, and are forward ones alone, so less is lost where the products rejoin. Surfaces, chains and routes of several steps aren't counted, and can be far faster. Against 5 measured rates of silanes' and aluminium alkyls' eliminations at high pressure, the rates were off by a mean factor of 18.1 in ωB97M-V, 19.8 in PBE0-D3(BJ) and 86.0 in r²SCAN-D4. As free-energy barriers, in ωB97M-V, 8 differences between them of over 0.2 eV (0.68 on average) were 29% off, and 100% had the right sign. So ωB97M-V missed our pass mark (tenfold, with differences under 50% off and 85% right in sign). No transition metal's rate was checked, nor the slowing at low pressure. These rates aren't in the simulation.", "MoF5": {"fastest_at_400_°C": "MoF5 → MoF4 + F", "log10 of a ceiling on the calculated channels' forward rate per second at 200, 300 and 400 °C": {"ωB97M-V": [-25.5, -18.1, -12.9], "PBE0-D3(BJ)": [-25.1, -17.8, -12.7], "r²SCAN-D4": [-29.7, -21.5, -15.8], "ωB97M(2)": [-26.7, -18.9, -13.6], "CCSD(T)": [-25.3, -17.9, -12.8]}, "notes_on_the_results": {"doubts": ["The splitting of Mo2F10 or Mo3F15 isn't counted as decomposition. In ωB97M-V, 0.483% of the formula units in 10 Pa are single MoF5 at 100 °C, and 100% at 400 °C. The total lacks their reactions with each other, and the oligomers' own channels."]}}, "H2O": {"fastest_at_400_°C": "H2O → OH + H", "log10 of a ceiling on the calculated channels' forward rate per second at 200, 300 and 400 °C": {"ωB97M-V": [-45.4, -36.0, -29.4], "PBE0-D3(BJ)": [-44.1, -35.0, -28.5], "r²SCAN-D4": [-44.1, -34.9, -28.5], "ωB97M(2)": [-45.7, -36.3, -29.6], "CCSD(T)": [-45.7, -36.3, -29.6]}}}}, "simulated_growth": {"about": "Simulated every 25 °C. Growth is the metal's atoms a nm² in the last cycle, and counts from 0.15. It's unlimited, as in chemical vapour deposition, if it's over 30 or if a dose of the precursor by itself still deposits over a quarter as much after 200 to 1,900 s of it, on the shared steps, which lack any traps or routes that this cycle's add. That deposit may then still be changing, by tenfold or more. What one reactant deposits otherwise is named at about that share, and etching is a net loss of the metal. Such rates assume an endless supply of gas. Self-limited growth needn't be saturated, since the cycle may clear the residues that stop a reactant by itself. A window is where growth is self-limited, the metal's share of the deposit is within 9 at.% of the film's, the precursor doesn't go on depositing with its residues, and no foreign solid is named. One is named only if it's favoured at the end of every dose (in unlimited growth, of the precursor's), among the elements and the incomplete set of compounds, nearly all binary, that were calculated. The face also has to hold over one atom a nm² of each of its foreign elements, even if only in whole ligands, so a solid may be favoured within a window too. Of several, the one that gains most for each of its atoms is named, though another may be more stable. All four functionals put every checked deposition from a halide, a carbonyl or RuO4 too far uphill, by about half of its enthalpy's mean size, so a lack of growth, or etching, may be false even where they agree.", "doubt": "MoF4 leaves as fast as its vapour pressure in the model allows at 100 °C in rev-vdW-DF2; 175 to 225 °C in r²SCAN+rVV10; 150 to 175 °C in optB88-vdW. That rate is an upper bound, and the pressure can be several powers of ten off, so any etching, onset or end of growth there is unsure. Up to 400 °C the film is etched as MoF4 in only some functionals (325 °C in RPBE), so that may be their error. Near or below the simulated amounts of O*, DFT's layers rebuild the face or react, so their saturation is unsure, and a real face may go on reacting.", "rev-vdW-DF2": {"outcomes": {"50 to 100 °C": "no growth of Mo", "125 to 650 °C": "no growth of Mo, with solid MoO2 favoured"}, "°C": [100, 150, 200, 250, 300, 350, 400], "Mo in a cycle": [0.022, 0, 0, 0, 0, 0, 0], "Mo from the precursor alone": [0, 0, 0, 0, 0, 0, 0], "at_400_°C_where_the_cycles_give_no_growth": {"left_on_each_nm2": {"O*": 14}}}, "r²SCAN+rVV10": {"outcomes": {"50 to 125 °C": "no growth of Mo", "150 to 650 °C": "no growth of Mo, with solid MoO2 favoured"}, "°C": [100, 150, 200, 250, 300, 350, 400], "Mo in a cycle": [0, 0, 0, 0, 0, 0, 0], "Mo from the precursor alone": [0.011, 0.073, 0.73, 0, 0, 0, 0], "at_400_°C_where_the_cycles_give_no_growth": {"left_on_each_nm2": {"O*": 14}}}, "optB88-vdW": {"outcomes": {"50 to 100 °C": "no growth of Mo", "125 to 650 °C": "no growth of Mo, with solid MoO2 favoured"}, "°C": [100, 150, 200, 250, 300, 350, 400], "Mo in a cycle": [0.017, 0, 0, 0, 0, 0, 0], "Mo from the precursor alone": [0.021, 0.23, 0, 0, 0, 0, 0], "at_400_°C_where_the_cycles_give_no_growth": {"left_on_each_nm2": {"O*": 14}}}, "RPBE": {"outcomes": {"50 to 300 °C": "no growth of Mo", "325 °C": "etching", "350 to 650 °C": "no growth of Mo, with solid Mo4O11 favoured"}, "°C": [100, 150, 200, 250, 300, 350, 400], "Mo in a cycle": [0, 0, 0, -0.008, -0.0099, 0, 0], "Mo from the precursor alone": [0, 0, 0, 0, 0, 0, -0.5], "at_400_°C_where_the_cycles_give_no_growth": {"left_on_each_nm2": {"O*": 14}}}, "rev-vdW-DF2, if every adsorbate crowds every other": {"50 to 175 °C": "no growth of Mo", "200 to 650 °C": "no growth of Mo, with solid MoO2 favoured"}, "rev-vdW-DF2, if a metal atom can join or leave the film with one halogen, as at a kink": {"50 °C": "no growth of Mo", "75 to 650 °C": "no growth of Mo, with solid MoO2 favoured"}}, "one_simulated_cycle": {"about": "Cycle 100 of rev-vdW-DF2's simulation at 400 °C, on each nm². Only the largest amounts are given.", "doses": [{"dose": "MoF5", "gases_given_off_less_taken_up": {}, "left_after_its_purge": {"O*": 14}}, {"dose": "H2O", "gases_given_off_less_taken_up": {}, "left_after_its_purge": {"O*": 14}}]}, "simulated_window_up_to_400_°C": {"rev-vdW-DF2": "none", "r²SCAN+rVV10": "none", "optB88-vdW": "none", "RPBE": "none", "agreement": "No functional has one.", "rev-vdW-DF2, if every adsorbate crowds every other": "none", "rev-vdW-DF2, if a metal atom can join or leave the film with one halogen, as at a kink": "none"}}